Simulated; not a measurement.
{"material": "Ge₀.₉₃₇₅Sn₀.₀₆₂₅/ZnS₀.₀₆₂₅Se₀.₉₃₇₅ on Ge(110)", "family": "junctions between semiconductors of different families", "design": {"substrate": "Ge", "face": "110", "first": "Ge0.9375Sn0.0625", "second": "ZnS0.0625Se0.9375"}, "junction": "Ge₀.₉₃₇₅Sn₀.₀₆₂₅/ZnS₀.₀₆₂₅Se₀.₉₃₇₅ on Ge(110)", "substrate": "Ge", "face": "110", "method": "VASP. Each layer is strained to the substrate's lattice and relaxed in r²SCAN+rVV10. Its band edges are HSE06's, plus the shift that spin–orbit coupling gives the valence edge in r²SCAN. A superlattice of the two, relaxed in r²SCAN, lines them up. An alloy's conduction edge is the centre of its lowest unfolded valley. Its valence edge comes from the centre of its cell's three top levels, split again by the standard three-band formula, with its parents' calculated splitting under this strain and the cell's own strength of spin–orbit coupling.", "check_against_measurements": {"summary": "Against 14 measured junctions between families, the barrier for holes missed by 0.38 eV on average and by up to 0.75. Ten have germanium or its tin alloy as one side, six of them from one laboratory, and all ten steps came out too large in size. Only two join a III–V to a II–VI, and both came out about 0.2 eV too small. The other two, with silicon and copper chloride, came out 0.6 eV too small, and silicon-rich layers were left out of these rules after that was seen. Ten were measured on (001), where the offset depends on the interface's make-up, and all were calculated on (110). Barriers for electrons missed by 0.34 on average, their changes were no better than predicting none, and the gaps weren't scored.", "properties": {"barrier for holes": {"bar": "missed, with values 0.38 eV off on average against a bar of 0.34, though its error in a change is 0.17 where predicting no change has 0.49", "least_change_taken_as_resolved": "0.65 eV"}}, "failed": {"barrier for electrons": "an error in a change of 0.34 eV, against a bar of 0.17 and 0.33 for predicting no change"}}, "limits": "The atoms are at rest and the interfaces abrupt. Each layer is taken as coherent and uniform, whether or not it could be grown so. This method's gaps are mostly too small, by up to about 0.3 eV in cubic III–V compounds, 0.5 in cubic II–VI ones and 0.9 in ZnO, so it can close a narrow gap that is really open. Real interfaces between families mix and dope each other, which is left out. Against the centre of the top levels in cells of 256 atoms, in r²SCAN without spin–orbit coupling, an alloy's valence edge was mostly within 0.04 eV, but up to 0.12 too low in alloys of very unlike anions, whose highest, partly localised level lay up to 0.18 above it. The small cell also mixes the valleys, so the conduction edge can lie 0.3 eV above the cell's lowest level, and is then uncertain by about 0.1.", "definition": "A barrier is the step in energy that a carrier meets in passing from the first layer into the second, as the mean of the superlattice's two interfaces. For electrons it is the second layer's conduction edge less the first's, and for holes the first layer's valence edge less the second's.", "barriers_eV": {"HSE06": {"electrons": 0.126, "holes": 1.725}, "HSE06 with spin–orbit coupling": {"electrons": 0.126, "holes": 1.72}}, "alignment_as_calculated": "of type I, with both carriers in the first layer, though its smaller barrier is near enough to zero for the method's error to change the type", "first_layer": {"material": "Ge0.9375Sn0.0625", "cell": "one special quasirandom structure of 32 atoms", "unstrained_a_by_Vegards_law_A": 5.705, "mean_strain_in_plane_percent": -0.96, "strain_along_growth_axis_percent": 0.59, "mean_tensile_stress_in_plane_GPa": -1.8, "mean_bond_lengths_A": {"Ge–Ge": 2.445, "Ge–Sn": 2.568}, "band_gap_eV": {"HSE06": 0.585, "HSE06 with spin–orbit coupling": 0.482}, "HSE06_valleys_above_conduction_edge_eV": {"L": [0.16, 0.18, 0.0, 0.01], "Γ": [0.06], "Δ": [0.37, 0.37, 0.25], "X": [0.48, 0.53, 0.34]}, "splitting_of_top_two_valence_bands_from_its_parents_under_this_strain_eV": 0.075, "small_cells_own_highest_level_above_the_valence_edge_eV": 0.0, "structure_before_relaxing": {"cell_A": [[7.99, 0.0, 0.0], [0.0, 11.3, 0.0], [0.0, 0.0, 8.115]], "symbols": ["Ge", "Ge", "Ge", "Ge", "Ge", "Ge", "Ge", "Ge", "Ge", "Ge", "Ge", "Ge", "Ge", "Sn", "Ge", "Ge", "Ge", "Ge", "Ge", "Ge", "Ge", "Ge", "Ge", "Ge", "Ge", "Ge", "Ge", "Ge", "Ge", "Ge", "Ge", "Sn"], "positions_A": [[0.0, 0.0, 1.014], [0.0, 1.412, 3.043], [1.998, 2.825, 3.043], [1.998, 4.238, 1.014], [0.0, 0.0, 5.072], [0.0, 1.412, 7.101], [1.998, 2.825, 7.101], [1.998, 4.238, 5.072], [0.0, 5.65, 1.014], [0.0, 7.062, 3.043], [1.998, 8.475, 3.043], [1.998, 9.888, 1.014], [0.0, 5.65, 5.072], [0.0, 7.062, 7.101], [1.998, 8.475, 7.101], [1.998, 9.888, 5.072], [3.995, 0.0, 1.014], [3.995, 1.412, 3.043], [5.993, 2.825, 3.043], [5.993, 4.238, 1.014], [3.995, 0.0, 5.072], [3.995, 1.412, 7.101], [5.993, 2.825, 7.101], [5.993, 4.238, 5.072], [3.995, 5.65, 1.014], [3.995, 7.062, 3.043], [5.993, 8.475, 3.043], [5.993, 9.888, 1.014], [3.995, 5.65, 5.072], [3.995, 7.062, 7.101], [5.993, 8.475, 7.101], [5.993, 9.888, 5.072]]}, "structure_after_relaxing": {"cell_A": [[7.99, 0.0, 0.0], [0.0, 11.3, 0.0], [0.0, 0.0, 8.116]], "symbols": ["Ge", "Ge", "Ge", "Ge", "Ge", "Ge", "Ge", "Ge", "Ge", "Ge", "Ge", "Ge", "Ge", "Sn", "Ge", "Ge", "Ge", "Ge", "Ge", "Ge", "Ge", "Ge", "Ge", "Ge", "Ge", "Ge", "Ge", "Ge", "Ge", "Ge", "Ge", "Sn"], "positions_A": [[0.003, 0.005, 1.016], [0.017, 1.429, 3.03], [2.015, 2.831, 3.028], [2.011, 4.206, 1.03], [0.086, 0.081, 5.074], [0.017, 1.43, 7.116], [1.997, 2.853, 7.116], [2.012, 4.211, 5.055], [0.013, 5.556, 1.098], [0.019, 7.027, 3.023], [2.002, 8.481, 3.04], [2.014, 9.906, 1.027], [-0.002, 5.581, 4.983], [0.014, 7.033, 7.113], [2.08, 8.563, 7.098], [2.018, 9.915, 5.055], [3.994, 0.028, 1.034], [3.98, 1.429, 3.031], [5.977, 2.808, 3.043], [5.975, 4.207, 1.03], [3.916, 0.106, 5.06], [3.98, 1.433, 7.118], [5.994, 2.831, 7.1], [5.976, 4.209, 5.055], [3.975, 5.634, 1.015], [3.981, 7.033, 3.026], [5.995, 8.399, 2.957], [5.977, 9.901, 1.037], [3.994, 5.658, 5.071], [3.972, 7.04, 7.118], [5.901, 8.482, 7.197], [5.981, 9.896, 5.058]]}}, "second_layer": {"material": "ZnS0.0625Se0.9375", "cell": "one special quasirandom structure of 32 atoms", "unstrained_a_by_Vegards_law_A": 5.63, "mean_strain_in_plane_percent": 0.36, "strain_along_growth_axis_percent": -0.25, "mean_tensile_stress_in_plane_GPa": 0.5, "mean_bond_lengths_A": {"Zn–S": 2.358, "Zn–Se": 2.447}, "band_gap_eV": {"HSE06": 2.437, "HSE06 with spin–orbit coupling": 2.328}, "HSE06_valleys_above_conduction_edge_eV": {"Γ": [0.0], "L": [1.21, 1.21, 1.26, 1.26], "X": [1.38, 1.38, 1.39], "Δ": [1.51, 1.51, 1.51]}, "splitting_of_top_two_valence_bands_from_its_parents_under_this_strain_eV": 0.025, "small_cells_own_highest_level_above_the_valence_edge_eV": 0.001, "structure_before_relaxing": {"cell_A": [[7.99, 0.0, 0.0], [0.0, 11.3, 0.0], [0.0, 0.0, 7.945]], "symbols": ["Zn", "S", "Zn", "Se", "Zn", "Se", "Zn", "Se", "Zn", "Se", "Zn", "Se", "Zn", "Se", "Zn", "Se", "Zn", "Se", "Zn", "Se", "Zn", "Se", "Zn", "Se", "Zn", "Se", "Zn", "Se", "Zn", "Se", "Zn", "Se"], "positions_A": [[0.0, 0.0, 0.993], [0.0, 1.412, 2.979], [1.998, 2.825, 2.979], [1.998, 4.238, 0.993], [0.0, 0.0, 4.966], [0.0, 1.412, 6.952], [1.998, 2.825, 6.952], [1.998, 4.238, 4.966], [0.0, 5.65, 0.993], [0.0, 7.062, 2.979], [1.998, 8.475, 2.979], [1.998, 9.888, 0.993], [0.0, 5.65, 4.966], [0.0, 7.062, 6.952], [1.998, 8.475, 6.952], [1.998, 9.888, 4.966], [3.995, 0.0, 0.993], [3.995, 1.412, 2.979], [5.993, 2.825, 2.979], [5.993, 4.238, 0.993], [3.995, 0.0, 4.966], [3.995, 1.412, 6.952], [5.993, 2.825, 6.952], [5.993, 4.238, 4.966], [3.995, 5.65, 0.993], [3.995, 7.062, 2.979], [5.993, 8.475, 2.979], [5.993, 9.888, 0.993], [3.995, 5.65, 4.966], [3.995, 7.062, 6.952], [5.993, 8.475, 6.952], [5.993, 9.888, 4.966]]}, "structure_after_relaxing": {"cell_A": [[7.99, 0.0, 0.0], [0.0, 11.3, 0.0], [0.0, 0.0, 7.942]], "symbols": ["Zn", "S", "Zn", "Se", "Zn", "Se", "Zn", "Se", "Zn", "Se", "Zn", "Se", "Zn", "Se", "Zn", "Se", "Zn", "Se", "Zn", "Se", "Zn", "Se", "Zn", "Se", "Zn", "Se", "Zn", "Se", "Zn", "Se", "Zn", "Se"], "positions_A": [[-0.0, 0.052, 1.055], [-0.0, 1.414, 2.978], [1.934, 2.767, 2.978], [1.99, 4.222, 1.006], [0.0, 0.052, 4.901], [0.0, 1.409, 6.949], [1.992, 2.822, 6.949], [1.99, 4.222, 4.951], [-0.0, 5.643, 0.994], [0.0, 7.066, 2.978], [1.997, 8.476, 2.978], [1.984, 9.908, 1.0], [0.0, 5.643, 4.963], [0.0, 7.062, 6.949], [1.986, 8.485, 6.949], [1.984, 9.908, 4.956], [3.995, -0.002, 0.995], [3.995, 1.421, 2.978], [6.056, 2.767, 2.978], [6.001, 4.222, 1.006], [3.995, -0.002, 4.961], [3.995, 1.417, 6.949], [5.998, 2.822, 6.949], [6.001, 4.222, 4.951], [3.995, 5.634, 0.999], [3.995, 7.066, 2.978], [5.993, 8.476, 2.978], [6.006, 9.908, 1.0], [3.995, 5.634, 4.958], [3.995, 7.068, 6.949], [6.004, 8.485, 6.949], [6.006, 9.908, 4.956]]}}, "superlattice_before_relaxing": {"cell_A": [[7.99, 0.0, 0.0], [0.0, 11.3, 0.0], [0.0, 0.0, 32.116]], "symbols": ["Ge", "Ge", "Ge", "Ge", "Ge", "Ge", "Ge", "Ge", "Ge", "Ge", "Ge", "Ge", "Ge", "Sn", "Ge", "Ge", "Ge", "Ge", "Ge", "Ge", "Ge", "Ge", "Ge", "Ge", "Ge", "Ge", "Ge", "Ge", "Ge", "Ge", "Ge", "Sn", "Ge", "Ge", "Ge", "Ge", "Ge", "Ge", "Ge", "Ge", "Ge", "Ge", "Ge", "Ge", "Ge", "Sn", "Ge", "Ge", "Ge", "Ge", "Ge", "Ge", "Ge", "Ge", "Ge", "Ge", "Ge", "Ge", "Ge", "Ge", "Ge", "Ge", "Ge", "Sn", "Zn", "S", "Zn", "Se", "Zn", "Se", "Zn", "Se", "Zn", "Se", "Zn", "Se", "Zn", "Se", "Zn", "Se", "Zn", "Se", "Zn", "Se", "Zn", "Se", "Zn", "Se", "Zn", "Se", "Zn", "Se", "Zn", "Se", "Zn", "Se", "Zn", "S", "Zn", "Se", "Zn", "Se", "Zn", "Se", "Zn", "Se", "Zn", "Se", "Zn", "Se", "Zn", "Se", "Zn", "Se", "Zn", "Se", "Zn", "Se", "Zn", "Se", "Zn", "Se", "Zn", "Se", "Zn", "Se", "Zn", "Se"], "positions_A": [[0.003, 0.005, 1.016], [0.017, 1.429, 3.03], [2.015, 2.831, 3.028], [2.011, 4.206, 1.03], [0.086, 0.081, 5.074], [0.017, 1.43, 7.116], [1.997, 2.853, 7.116], [2.012, 4.211, 5.055], [0.013, 5.556, 1.098], [0.019, 7.027, 3.023], [2.002, 8.481, 3.04], [2.014, 9.906, 1.027], [7.989, 5.581, 4.983], [0.014, 7.033, 7.113], [2.08, 8.563, 7.098], [2.018, 9.915, 5.055], [3.994, 0.028, 1.034], [3.98, 1.429, 3.031], [5.977, 2.808, 3.043], [5.975, 4.207, 1.03], [3.916, 0.106, 5.06], [3.98, 1.433, 7.118], [5.994, 2.831, 7.1], [5.976, 4.209, 5.055], [3.975, 5.634, 1.015], [3.981, 7.033, 3.026], [5.995, 8.399, 2.957], [5.977, 9.901, 1.037], [3.994, 5.658, 5.071], [3.972, 7.04, 7.118], [5.901, 8.482, 7.197], [5.981, 9.896, 5.058], [0.003, 0.005, 9.131], [0.017, 1.429, 11.146], [2.015, 2.831, 11.144], [2.011, 4.206, 9.146], [0.086, 0.081, 13.189], [0.017, 1.43, 15.232], [1.997, 2.853, 15.232], [2.012, 4.211, 13.171], [0.013, 5.556, 9.214], [0.019, 7.027, 11.139], [2.002, 8.481, 11.156], [2.014, 9.906, 9.143], [7.989, 5.581, 13.099], [0.014, 7.033, 15.229], [2.08, 8.563, 15.214], [2.018, 9.915, 13.171], [3.994, 0.028, 9.15], [3.98, 1.429, 11.147], [5.977, 2.808, 11.159], [5.975, 4.207, 9.146], [3.916, 0.106, 13.176], [3.98, 1.433, 15.234], [5.994, 2.831, 15.216], [5.976, 4.209, 13.171], [3.975, 5.634, 9.131], [3.981, 7.033, 11.142], [5.995, 8.399, 11.073], [5.977, 9.901, 9.153], [3.994, 5.658, 13.187], [3.972, 7.04, 15.234], [5.901, 8.482, 15.313], [5.981, 9.896, 13.174], [7.99, 0.052, 17.287], [7.99, 1.414, 19.21], [1.934, 2.767, 19.21], [1.99, 4.222, 17.238], [0.0, 0.052, 21.133], [0.0, 1.409, 23.181], [1.992, 2.822, 23.181], [1.99, 4.222, 21.182], [7.99, 5.643, 17.226], [0.0, 7.066, 19.21], [1.997, 8.476, 19.21], [1.984, 9.908, 17.232], [0.0, 5.643, 21.194], [0.0, 7.062, 23.181], [1.986, 8.485, 23.181], [1.984, 9.908, 21.188], [3.995, 11.298, 17.227], [3.995, 1.421, 19.21], [6.056, 2.767, 19.21], [6.001, 4.222, 17.238], [3.995, 11.298, 21.193], [3.995, 1.417, 23.181], [5.998, 2.822, 23.181], [6.001, 4.222, 21.182], [3.995, 5.634, 17.231], [3.995, 7.066, 19.21], [5.993, 8.476, 19.21], [6.006, 9.908, 17.232], [3.995, 5.634, 21.19], [3.995, 7.068, 23.181], [6.004, 8.485, 23.181], [6.006, 9.908, 21.188], [7.99, 0.052, 25.229], [7.99, 1.414, 27.152], [1.934, 2.767, 27.152], [1.99, 4.222, 25.18], [0.0, 0.052, 29.075], [0.0, 1.409, 31.123], [1.992, 2.822, 31.123], [1.99, 4.222, 29.125], [7.99, 5.643, 25.168], [0.0, 7.066, 27.152], [1.997, 8.476, 27.152], [1.984, 9.908, 25.174], [0.0, 5.643, 29.137], [0.0, 7.062, 31.123], [1.986, 8.485, 31.123], [1.984, 9.908, 29.13], [3.995, 11.298, 25.169], [3.995, 1.421, 27.152], [6.056, 2.767, 27.152], [6.001, 4.222, 25.18], [3.995, 11.298, 29.135], [3.995, 1.417, 31.123], [5.998, 2.822, 31.123], [6.001, 4.222, 29.125], [3.995, 5.634, 25.173], [3.995, 7.066, 27.152], [5.993, 8.476, 27.152], [6.006, 9.908, 25.174], [3.995, 5.634, 29.132], [3.995, 7.068, 31.123], [6.004, 8.485, 31.123], [6.006, 9.908, 29.13]]}, "superlattice_after_relaxing": {"cell_A": [[7.99, 0.0, 0.0], [0.0, 11.3, 0.0], [0.0, 0.0, 32.116]], "symbols": ["Ge", "Ge", "Ge", "Ge", "Ge", "Ge", "Ge", "Ge", "Ge", "Ge", "Ge", "Ge", "Ge", "Sn", "Ge", "Ge", "Ge", "Ge", "Ge", "Ge", "Ge", "Ge", "Ge", "Ge", "Ge", "Ge", "Ge", "Ge", "Ge", "Ge", "Ge", "Sn", "Ge", "Ge", "Ge", "Ge", "Ge", "Ge", "Ge", "Ge", "Ge", "Ge", "Ge", "Ge", "Ge", "Sn", "Ge", "Ge", "Ge", "Ge", "Ge", "Ge", "Ge", "Ge", "Ge", "Ge", "Ge", "Ge", "Ge", "Ge", "Ge", "Ge", "Ge", "Sn", "Zn", "S", "Zn", "Se", "Zn", "Se", "Zn", "Se", "Zn", "Se", "Zn", "Se", "Zn", "Se", "Zn", "Se", "Zn", "Se", "Zn", "Se", "Zn", "Se", "Zn", "Se", "Zn", "Se", "Zn", "Se", "Zn", "Se", "Zn", "Se", "Zn", "S", "Zn", "Se", "Zn", "Se", "Zn", "Se", "Zn", "Se", "Zn", "Se", "Zn", "Se", "Zn", "Se", "Zn", "Se", "Zn", "Se", "Zn", "Se", "Zn", "Se", "Zn", "Se", "Zn", "Se", "Zn", "Se", "Zn", "Se"], "positions_A": [[0.01, 0.028, 1.143], [0.027, 1.623, 3.028], [2.015, 3.039, 3.01], [2.003, 4.288, 0.928], [0.092, 0.25, 5.059], [0.022, 1.604, 7.097], [2.001, 3.029, 7.114], [2.022, 4.379, 5.056], [0.024, 5.689, 1.086], [0.029, 7.219, 2.982], [2.01, 8.664, 3.076], [2.003, 9.925, 0.985], [7.993, 5.737, 4.926], [0.018, 7.206, 7.059], [2.085, 8.737, 7.104], [2.03, 10.094, 5.074], [4.003, 0.015, 1.135], [3.984, 1.619, 2.989], [5.99, 3.0, 3.046], [6.006, 4.299, 0.98], [3.922, 0.293, 5.026], [3.986, 1.612, 7.087], [6.001, 3.005, 7.107], [5.979, 4.372, 5.066], [3.99, 5.675, 1.113], [3.985, 7.213, 3.024], [6.0, 8.575, 2.948], [6.005, 9.933, 0.931], [4.003, 5.824, 5.059], [3.979, 7.217, 7.099], [5.906, 8.659, 7.196], [5.982, 10.069, 5.052], [0.009, 0.182, 9.109], [0.019, 1.601, 11.122], [2.017, 3.005, 11.142], [2.015, 4.383, 9.141], [0.089, 0.26, 13.163], [0.018, 1.494, 15.266], [1.995, 2.904, 15.102], [2.011, 4.422, 13.152], [0.018, 5.738, 9.174], [0.019, 7.207, 11.101], [2.006, 8.65, 11.145], [2.018, 10.081, 9.141], [7.986, 5.791, 13.075], [0.025, 7.034, 15.339], [2.057, 8.594, 15.094], [2.019, 10.095, 13.151], [3.997, 0.204, 9.11], [3.983, 1.6, 11.105], [5.98, 2.981, 11.15], [5.982, 4.386, 9.142], [3.917, 0.285, 13.131], [3.975, 1.494, 15.243], [5.993, 2.865, 15.068], [5.979, 4.411, 13.146], [3.981, 5.808, 9.105], [3.986, 7.208, 11.109], [5.996, 8.578, 11.074], [5.982, 10.082, 9.151], [3.999, 5.86, 13.16], [3.958, 7.095, 15.287], [5.917, 8.505, 15.239], [5.984, 10.072, 13.191], [7.984, 0.053, 17.198], [7.969, 1.239, 19.258], [1.926, 2.547, 19.252], [2.016, 4.062, 17.306], [-0.016, -0.123, 21.168], [-0.011, 1.245, 23.203], [1.981, 2.655, 23.186], [1.975, 4.056, 21.187], [8.002, 5.47, 17.314], [-0.015, 6.906, 19.293], [1.988, 8.304, 19.199], [1.995, 9.842, 17.247], [-0.013, 5.476, 21.258], [-0.008, 6.897, 23.231], [1.98, 8.318, 23.186], [1.968, 9.735, 21.187], [3.983, 11.318, 17.141], [3.984, 1.235, 19.272], [6.031, 2.572, 19.23], [5.961, 4.076, 17.255], [3.98, 11.114, 21.243], [3.983, 1.25, 23.213], [5.985, 2.656, 23.182], [5.987, 4.06, 21.182], [3.967, 5.592, 17.16], [3.981, 6.9, 19.241], [5.971, 8.301, 19.239], [5.976, 9.844, 17.311], [3.979, 5.468, 21.214], [3.985, 6.896, 23.206], [5.993, 8.313, 23.193], [5.993, 9.738, 21.211], [7.986, -0.118, 25.243], [7.993, 1.252, 27.158], [1.934, 2.599, 27.142], [1.986, 4.054, 25.179], [0.008, -0.121, 29.068], [0.005, 1.304, 31.111], [2.003, 2.772, 31.202], [1.995, 4.047, 29.104], [7.986, 5.469, 25.204], [0.003, 6.902, 27.178], [2.001, 8.312, 27.149], [1.982, 9.743, 25.175], [0.006, 5.454, 29.144], [0.005, 6.973, 31.087], [1.999, 8.455, 31.21], [1.991, 9.75, 29.114], [3.99, 11.134, 25.202], [3.996, 1.261, 27.179], [6.061, 2.599, 27.147], [5.995, 4.054, 25.181], [4.002, 11.123, 29.152], [4.01, 1.308, 31.13], [6.01, 2.798, 31.234], [6.008, 4.046, 29.114], [3.989, 5.464, 25.198], [3.996, 6.898, 27.176], [5.993, 8.304, 27.132], [5.999, 9.745, 25.171], [4.002, 5.443, 29.142], [4.007, 6.971, 31.101], [6.009, 8.466, 31.167], [6.013, 9.754, 29.081]]}, "run_times": ["r²SCAN+rVV10 relaxation of a strained layer in VASP, 2 runs (32 atoms): 1,342 to 1,454 s each on 16 vCPUs (AMD EPYC).", "r²SCAN and HSE06 levels of a strained layer in VASP, 2 runs (32 atoms): 1,378 to 3,406 s each on 16 vCPUs (AMD EPYC, Intel Xeon).", "r²SCAN levels of a strained layer, without and with spin–orbit coupling, in VASP, 2 runs (32 atoms): 785 to 847 s each on 16 vCPUs (AMD EPYC).", "r²SCAN relaxation of the superlattice in VASP (128 atoms): 4,140 s on 60 vCPUs (Intel Xeon)."]}